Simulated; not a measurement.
{"formula": "AlSiSe3", "space_group": "P-31m", "property": "point defect", "of": {"defect": "As on Se's site"}, "method": {"name": "r²SCAN+rVV10 supercell at one k-point, searched from several starting structures in PBEsol, corrected for its size, and set against HSE06's band edges", "program": "VASP 6.6.1, with our DFT code for the band edges and the permittivity, and pydefect 0.10.1 for the correction", "known_error": "Twenty-four acceptors' levels were 0.26 eV from measured ones on average, and mostly too deep; formation energies were 0.5 eV off for Schottky and Frenkel pairs, nearly all in halides, and a like calculation of neutral oxygen vacancies was 0.8 eV off."}, "notes": ["Charges from +1 to −1 were calculated, in a supercell of 60 atoms whose images lie 10.9 Å apart. There, at one mean-value k-point, away from Γ, VASP relaxed ten defect structures with PBEsol, and then, with r²SCAN+rVV10, the best at each charge that the defect held. A relaxation stops, often at its first step in the second functional, once it is predicted to gain under 4 meV more in the first or 8 meV in the second, and that gain is counted. One that runs out of steps may have up to 50 meV left. The size correction (after Kumagai and Oba) uses a static permittivity of 5.2 to 13.8 by axis.", "The remaining notes are on the crystal's structure and ground state.", "The gap in r²SCAN+rVV10 is typically 20 to 30% too narrow, by our tests."], "caution": "Some of these results are doubtful; see the notes after them.", "values": {"host_band_gap_eV": 2.51, "stable_charges": [1, 0, -1], "transition_levels": [{"charges": "+1/0", "above_valence_band_eV": 0.72, "below_conduction_band_eV": 1.79}, {"charges": "0/-1", "above_valence_band_eV": 1.0, "below_conduction_band_eV": 1.51}], "formation_energy_with_fermi_level_at_valence_band_top_eV": {"+1": 0.78, "0": 1.5, "-1": 2.5}, "formation_energy_with_fermi_level_in_mid_gap_eV": 1.25, "growth_for_these_energies": {"favours_the_defect": "most", "chemical_potentials_from_elements_at_0_K_eV": {"As": -0.23, "Se": -0.76}, "in_equilibrium_with": ["elemental Si", "solid SiSe₂ (structure by analogy)", "solid SiAs (structure by analogy)"]}, "unpaired_electrons": {"+1": 0, "0": 1, "-1": 0}, "capture_of_a_carrier": {"charge_before": 0, "captures": "electron", "zero_phonon_line_eV": 1.51, "relaxation_energy_eV": 0.54, "mean_phonon_energy_meV": 33, "huang_rhys_factor": 16.3, "classical_barrier_to_nonradiative_capture_eV": 0.43, "emission_peak_if_radiative_eV": 0.96, "emission_width_at_300_K_eV": 0.42}}, "structure": {"cell": {"a": 6.278, "c": 6.681}, "sites": [["Al", "2c", "1/3", "2/3", 0], ["Si", "2e", 0, 0, 0.1672], ["Se", "6k", 0.3541, 0, 0.2447]], "relaxed_in": "r²SCAN+rVV10", "starting_structure": "a calculated one, made by putting other elements into a structure from the Materials Project or the Crystallography Open Database and relaxing it with the learned potential PET-OMat"}, "ground_state": {"method": "r²SCAN+rVV10", "program": "our DFT code", "energy_above_hull_meV_per_atom": 1, "magnetic_order": "none"}, "notes_on_the_results": {"notes": ["Aligned by the mean electrostatic potential, HSE06's valence-band top lies 0.29 eV below r²SCAN+rVV10's, and its conduction-band bottom 0.12 eV above r²SCAN+rVV10's, whose gap is 2.10 eV with the supercell's settings. Unless it is said below, a deep level stays put while those edges move, so its depth changes by that edge's shift.", "At a charge of −1, it has 1 Si at 2.28 Å and 2 Al at 2.51 Å, where Se had 1 Si at 2.28 Å and 2 Al at 2.61 Å. At a charge of 0, with one unpaired electron and 52% of the atoms' spin on one As, it has 1 Si at 2.34 Å and 1 Al at 2.60 Å, where Se had 1 Si at 2.28 Å and 2 Al at 2.61 Å (of which 1 Al is now 2.90 Å away). At a charge of +1, it has 1 Al at 2.48 Å, 1 Se at 2.54 Å and 1 Si at 2.57 Å, where Se had 1 Si at 2.28 Å and 2 Al at 2.61 Å (of which 1 Al is now 3.91 Å away), and lies 1.2 Å off the site.", "These energies put the crystal 1 meV per atom above its competing phases of other formulas, which is within the functional's error, so it is taken as level with them, which narrows the chemical potentials' range or fixes them.", "At a charge of 0 the defect can capture an electron from the conduction-band bottom, which frees 1.51 eV. The atoms then move, by 2.6 amu^½ Å in mass-weighted distance, and give 0.54 eV to phonons, so the emission peaks at 0.96 eV. Of that relaxation, 0.10 eV is the correction for the cell's size, mostly for the ions' polarisation beyond it. The motion and its forces are only those within the cell. By the forces that set off that motion, the phonons' mean energy is 33 meV, and so the Huang–Rhys factor is 16. That makes the band 0.32 eV wide at half its height in the cold, and 0.42 eV at 300 K. The two states' parabolas cross 0.43 eV up, which is the classical barrier to capture without light. Any error in HSE06's gap passes into these energies. Stiff modes rule the phonons' mean energy, so the Huang–Rhys factor is a lower bound. In our tests in GaN, this method's emission peaks were 0.15 to 0.9 eV too low.", "With the Fermi level less than 0.01 eV below the conduction-band bottom its energy is below zero, so it would form until it had pushed the Fermi level back.", "Only the nearest neighbours are listed, so longer bonds may be left out. HSE06 often makes so wide a gap too narrow, by a few tenths of an eV or, in the widest, by over 2 eV, so levels may lie further from one edge or both than is given, and one just inside the true gap may be missed. The edges' error also passes into the formation energies of charged states, and of those with a shallow or localised carrier."]}, "run_times": {"this_property": ["Our DFT code, r²SCAN single point, 2 runs (10 atoms): 6 s (4×4×4 k-mesh) and 8 s (192 k-points) on 4 vCPUs.", "Our DFT code, r²SCAN single point with band energies, 3 runs (10 atoms, 4×4×4 k-mesh): from 7 s (bands at 36 k-points) to 23 s (bands at 54 k-points) on 4 vCPUs, summing to 46 s.", "Our DFT code, HSE06 single point with band energies (10 atoms, 4×4×4 k-mesh, bands at 3 k-points): 48 s on 16 vCPUs (AMD EPYC).", "Our DFT code, r²SCAN single point with band energies (10 atoms, 96 k-points, bands at 4 k-points): 12 s on 4 vCPUs (Intel Xeon).", "Our DFT code, r²SCAN DFPT Γ-point phonons, permittivity and Born charges with their ground state (10 atoms, 81 k-points, 375-point k-mesh for the density and further k-points of its own for the field's response): 44 s on 16 vCPUs (AMD EPYC).", "pydefect, finite-size charge corrections, 11 runs: 2 to 3 s each on 4 vCPUs, summing to 25 s.", "Its runs, timed or not, include those on the perfect crystal, and any on an element, but not those behind its hull of competing phases."]}}